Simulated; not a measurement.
{"formula": "TiO2", "space_group": "I4_1/amd", "property": "large polarons", "method": {"name": "r²SCAN, by Fröhlich's model and Feynman's solution of it, from the band masses, the Born charges and the vibrations at Γ", "program": "dft", "known_error": "In our tests on six simple semiconductors and halides, the electrons' coupling lay within 20% of the value that follows from measurements in five (listed by Devreese, arXiv:cond-mat/0004497) and was half of it in CuCl (whose measured phonon we took from memory), and holes, edges of d or f bands and compounds of Pb, Bi or Po weren't tested."}, "notes": ["Masses are in electron masses, at the polar phonons' energy from each band edge, and α is the Fröhlich coupling. The model leaves out short-range forces, which can trap a carrier whatever its α.", "Here k is in the reciprocal vectors of the cell that is given.", "The remaining notes are on the crystal's structure and ground state.", "The gap in r²SCAN is typically 20 to 30% too narrow, by our tests."], "structure": {"origin_choice": 2, "cell": {"a": 3.778, "c": 9.584}, "sites": [["Ti", "4a", 0, 0.75, 0.125], ["O", "8e", 0, 0.25, 0.0823]], "relaxed_in": "r²SCAN", "starting_structure": "a measured one from the Crystallography Open Database"}, "values": {"electron_frohlich_coupling": 1.51, "electron_polaron_binding_meV": 149, "electron_polaron_mass_m_e": 0.97, "hole_frohlich_coupling": 2.35, "hole_polaron_binding_meV": 237, "hole_polaron_mass_m_e": 3.5, "mean_longitudinal_polar_phonon_meV": 97}, "ground_state": {"method": "r²SCAN", "program": "dft", "energy_above_hull_meV_per_atom": 0, "magnetic_order": "none"}, "notes_on_the_results": {"notes": ["ε∞ is 6.01 and ε₀ is 47.0, and 1/ε∞ − 1/ε₀, as a mean over directions, is 0.144. The longitudinal polar modes that screen most lie at about 100 meV.", "Electrons, at Γ: the conductivity mass is 0.69, and α uses ⟨√m⟩² = 0.78. Summed over the polar modes, α is 1.51, and with a mean phonon of 96 meV the length √(ħ/2mω) is 7.1 Å. The polaron is bound by 149 meV, and its mass is 0.97. With the band's anisotropy, the coupling adds to the polaron's mass, to first order, as α = 1.85 would in a round band. By direction and band, the masses run from about 0.45 to 4.1 or more, so one mass stands for them only roughly.", "Holes, at a point near k = (0.44, 0.44, 0): the conductivity mass is 2.1, and α uses ⟨√m⟩² = 1.9. Summed over the polar modes, α is 2.35, and with a mean phonon of 98 meV the length √(ħ/2mω) is 4.5 Å. The polaron is bound by 237 meV, and its mass is 3.5. By direction and band, the masses run from about 1.1 to 4.1 or more, so one mass stands for them only roughly. So heavy a carrier, with so short a length, may really be a small polaron, which this model doesn't describe. Another valley at the zone-boundary point k = (0, 0, 1), 0.12 eV further from the gap, is left out.", "Each band within 0.12 eV of an edge is calculated out to 0.4 Å⁻¹ from it, and interpolated smoothly between the calculated directions. The conductivity mass is from the carriers' mean squared speed in those bands, by Boltzmann's weights. Their kT is set to two fifths of the phonons' energy, so that a parabolic band's current would be carried at that energy.", "For the coupling and the range of masses, a band is taken as a parabola in each direction, which understates α and the polaron's mass where it flattens further out. Where it doesn't reach the phonons' energy, the parabola is fitted where it comes nearest to that, and is rough. In the coupling, a split-off band counts by its Boltzmann factor at 300 K, or is left out if it's over 0.04 eV away and flat in some direction. A polaron's mass is the conductivity mass times the factor that Feynman's whole solution gives for the ellipsoid that best fits its band."]}, "run_times": {"this_property": ["r²SCAN DFPT Γ-point phonons, permittivity and Born charges with their ground state (6 atoms, 200 k-points, 480-point k-mesh for the field's response in a reduced basis): 2.4 min on 4 vCPUs (AMD EPYC).", "r²SCAN single point with band energies, 6 runs (6 atoms, 147 k-points): from 2 s (bands at 1 k-point) to 5 s (bands at 92 k-points) on 4 vCPUs (Intel Xeon), summing to 18 s.", "Together these used 11 vCPU-minutes."]}}